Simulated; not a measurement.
{"formula": "C2H2K2N8O5", "space_group": "Pnna", "property": "band gap", "method": {"name": "HSE06, without phonons or spin–orbit coupling, but for the values that name the coupling", "program": "dft", "known_error": "In our tests on 150 semiconductors to which it gave 1 to 4 eV, HSE06 missed the measured gap by 0.3 eV on average, and was up to about 1 eV too narrow in ionic ones."}, "values": {"band_gap_eV": 2.5, "gap_type": "direct", "valence_top_at": "Γ", "conduction_bottom_at": "Γ", "least_direct_gap_eV": 2.5, "band_gap_with_spin_orbit_eV": 2.5}, "structure": {"cell": {"a": 24.292, "b": 7.867, "c": 4.703}, "sites": [["K", "4d", 0.0145, 0.25, 0.25], ["K", "4d", 0.2075, 0.25, 0.25], ["C", "8e", 0.1305, 0.6376, 0.0476], ["O", "4c", 0.25, 0, 0.9054], ["O", "8e", 0.0499, 0.0397, 0.7325], ["O", "8e", 0.1131, 0.1402, 0.0108], ["N", "8e", 0.0819, 0.6938, 0.1444], ["N", "8e", 0.0992, 0.0513, 0.8016], ["N", "8e", 0.1402, 0.5247, 0.8328], ["N", "8e", 0.1798, 0.6935, 0.1519], ["H", "8e", 0.2178, 0.519, 0.7141]], "relaxed_in": "r²SCAN+rVV10", "starting_structure": "a measured one from the Crystallography Open Database"}, "ground_state": {"method": "r²SCAN+rVV10", "program": "dft", "energy_above_hull_meV_per_atom": 593, "band_gap_eV": 1.53, "magnetic_order": "none"}, "notes_on_the_results": {"notes": ["Spin–orbit coupling doesn't change the gap in r²SCAN on this structure, and so is taken not to change HSE06's."]}, "run_times": {"this_property": ["HSE06 single point with band energies (76 atoms, 15 k-points, bands at 7 k-points): 52 s on 32 vCPUs (AMD EPYC).", "r²SCAN single point, 2 runs (76 atoms): 10 s (15 k-points) and 22 s (48 k-points) on 16 vCPUs (AMD EPYC).", "r²SCAN single point with band energies, 2 runs (76 atoms, 15 k-points): 15 s (bands at 8 k-points) and 28 s (bands at 40 k-points) on 16 vCPUs (AMD EPYC).", "r²SCAN+SOC single point with band energies (76 atoms, 15 k-points, with a search for the band edges over many further k-points): 43 s on 16 vCPUs (Intel Xeon).", "Together these used 59 vCPU-minutes.", "Of these, the runs added for a study of the band edges with spin–orbit coupling (methods run: r²SCAN, r²SCAN+SOC) used 31 vCPU-minutes.", "A calculation may also rest on runs that weren't added for it."]}}